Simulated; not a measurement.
{"formula": "Tl4AcNp3O12", "space_group": "C2/m", "property": "orbital make-up of the electronic states", "method": {"name": "r²SCAN+U (U = 1 eV on Np), with Löwdin's projections of the states", "program": "dft", "known_error": "We haven't tested it with a U on an f shell, and without a U another choice of orbitals often changes a share by 10 to 60% of itself, and typically moves a centre by 0.1 eV, or by 0.3 for an early metal's d and 0.7 for a metal's p."}, "notes": ["The DFT code projects the states on free atoms' orbitals, made orthogonal by Löwdin's method, and our own script averages over energy, so counts and shares are approximate.", "A shell's centre is the mean energy of the middle 80% of its filled states, over all its element's atoms, and its marks are the means around their 10% and 90% points. Its count includes its share of the bonds, so a formally empty shell has one too.", "What a shell has below the lowest energy that is counted, as in the 2s bands of N, O and F, is left out, so its count can be short.", "Energies are from the valence-band top, and states are counted down to −12 eV, or −17 for Tl 6s. A shell may have gaps between its marks, so its centre is a mean and needn't be a level. Weight in a distant band can pull a mark far out, and the centre too.", "The U lowers the filled states of the shell that it acts on and raises the empty ones, so these figures depend on its size.", "In reality the 5f states of Np are much changed by spin–orbit coupling and by correlation, which are left out, so their figures are only a rough guide.", "The shares of the highest filled and the lowest empty state are means over any states that are degenerate with them. Those within 0.3 eV can differ, since a flatter band nearby can outweigh that state.", "The rest of the states lies in shells that aren't named, such as most elements' outer s, or in no orbital, as between the atoms. Most metals' empty p shells aren't projected on, so their neighbours' counts and shares take in part of that weight.", "The d shells of Ac and Np are wide enough to take in part of the neighbours' states, so their weight in the filled states can be too high.", "The f shell of Ac is empty in the free atom, so its count is mixed in from other states, and its weight in the filled states depends much on the projection.", "These states are calculated without spin–orbit coupling, which would split Tl 6p.", "The remaining notes are on the crystal's structure and ground state.", "The ground state's moments on neptunium are the spins alone, without the orbital moments that spin–orbit coupling brings. The real moments on neptunium, and their order, may be quite different, or they may vanish.", "With spin–orbit coupling a gap in r²SCAN+U is usually too narrow, so it needn't be nearer the real one than the gap without.", "r²SCAN+U can choose the wrong magnetic order, or give one to a crystal that really has none.", "With a U, an order of the f orbitals can distort a crystal far more than it really does."], "caution": "The crystal's structure or ground state is in some doubt; see the notes after the results.", "structure": {"cell": {"a": 8.773, "b": 12.455, "c": 7.609, "beta": 125.07}, "sites": [["Tl", "2a", 0, 0, 0], ["Tl", "2b", 0, 0.5, 0], ["Tl", "4f", 0.25, 0.25, 0.5], ["Ac", "2c", 0, 0, 0.5], ["Np", "2d", 0, 0.5, 0.5], ["Np", "4e", 0.25, 0.25, 0], ["O", "4g", 0, 0.2478, 0], ["O", "4i", 0.2755, 0, 0.4925], ["O", "8j", 0.129, 0.3692, 0.7618], ["O", "8j", 0.1407, 0.1382, 0.7762]], "relaxed_in": "r²SCAN+U (U = 1 eV on Np)", "starting_structure": "a calculated one from the Alexandria database"}, "values": {"filled_shells": {"Tl 6s": {"electrons_per_atom": 1.8, "centre_eV": -3.55, "lower_mark_eV": -5.5, "upper_mark_eV": -1.1}, "Tl 6p": {"electrons_per_atom": 0.5, "centre_eV": -3.07, "lower_mark_eV": -4.7, "upper_mark_eV": -1.3}, "Ac 6d": {"electrons_per_atom": 1.2, "centre_eV": -4.19, "lower_mark_eV": -5.5, "upper_mark_eV": -2.0}, "Ac 5f": {"electrons_per_atom": 0.5, "centre_eV": -3.25, "lower_mark_eV": -5.2, "upper_mark_eV": -1.5}, "Np 6d": {"electrons_per_atom": 1.7, "centre_eV": -4.01, "lower_mark_eV": -5.5, "upper_mark_eV": -2.3}, "Np 5f": {"electrons_per_atom": 3.6, "centre_eV": -1.87, "lower_mark_eV": -3.4, "upper_mark_eV": -0.4}, "O 2p": {"electrons_per_atom": 4.6, "centre_eV": -2.64, "lower_mark_eV": -4.5, "upper_mark_eV": -1.1}}, "shares_within_0.3_eV_of_the_valence_band_top_percent": {"Np 5f": 72, "O 2p": 24, "Np 6d": 1, "the rest": 2}, "shares_within_0.3_eV_of_the_conduction_band_bottom_percent": {"Np 5f": 86, "O 2p": 10, "Tl 6p": 1, "Np 6d": 1, "the rest": 2}, "shares_of_the_highest_filled_state_percent": {"Np 5f": 70, "O 2p": 27, "Np 6d": 2, "the rest": 1}, "shares_of_the_lowest_empty_state_percent": {"Np 5f": 93, "O 2p": 3, "Tl 6p": 2, "the rest": 1}}, "ground_state": {"method": "r²SCAN+U", "program": "dft", "energy_above_hull_meV_per_atom": 36, "magnetic_order": "antiferromagnetic"}, "notes_on_the_results": {"notes": ["The remaining notes are on the crystal's structure and ground state.", "The crystal's structure is within 0.1 Å of space group I4/mmm.", "The crystal's relaxation began in space group Im-3m with 20 atoms in the primitive cell, and didn't keep that symmetry.", "The electrons with a U may settle in several states, and this is the lowest that a search found in this cell.", "The ground state's band edges weren't searched for again with spin–orbit coupling, so its gap with that may be too wide."]}, "run_times": {"this_property": ["r²SCAN+U single point with density of states (40 atoms, 3×3×3 k-mesh, 7×7×7 k-mesh for the density of states, spin-polarised): 9.4 min on 16 vCPUs (Intel Xeon)."]}}